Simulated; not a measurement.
{"material": "ZrO2 with Ti on 12.5% of the cation sites, as a (111) film at 0% biaxial strain", "series": ["ZrO2 with n Ti on cation sites, in a cell of 32 formula units, as a (111) film at 0% strain: the number n changes", "Fluorite oxides with 4 Ti on cation sites, in a cell of 32 formula units, as a (111) film at 0% strain: the host changes", "ZrO2 with 4 X on cation sites, in a cell of 32 formula units, as a (111) film at 0% strain: the element X changes", "ZrO2 with 4 Ti on cation sites, in a cell of 32 formula units, as a (111) film: the strain changes"], "method": "Plane-wave PAW DFT in our DFT code, with static nuclei, in a neutral periodic cell of 32 formula units, Zr28Ti4O64. Structures were searched with the learned potential PET-MAD, which also proposed the steps, and relaxed on r²SCAN+rVV10's forces at the k-point (¼, ¼, ¼). Values in r²SCAN, PBEsol and LDA are each relaxed again in that functional, on its own lattice, and HSE06's are single points on the r²SCAN+rVV10 structures. Energies, gaps and charges are taken on four k-points that include Γ, after a search for lower electronic states, which also tries spin in the main method, and in the others if the gap is narrow. A gap is between the last filled and the first empty level there, a defect's included. The smooth cutoff is centred at 570 eV, or 510 eV in HSE06. The film is a bulk cell with no surfaces, whose plane is held at this strain from the same composition's stress-free polar phase (positive is tensile). It can stretch and shear out of that plane. The polar phase's long axis is a, its polar and spacer layers alternate along b, and its polar axis is c. Space groups are those of the pure oxides. Each phase was tested for a plateau by relaxing its atoms further, towards 0.001 eV/Å, and then its cell if they moved, and any fall of over 0.5 meV per formula unit was kept. The cations are in one fixed quasi-random arrangement. Coordinations are Hoppe's effective ones, with their weighted bond lengths. The search for the tetragonal phase leans against forms in which Hf and Zr lose their eighth bond, and of two searches for a sevenfold phase, one that keeps it whole is preferred to one that half collapses. Each rival phase is clamped to the same plane, in the lowest of the orientations that fit it best. The polar phase has the film's named orientation, and is listed again in its own lowest one, which is the fair match for its rivals. Lattices are in the first one's axes. The orientations that are tried follow the pure phase's shape and symmetry, so with dopants or vacancies an untried one can lie lower. The other methods keep the main one's orientations, which needn't be their lowest, as the functionals differ in how far they favour a denser one. A phase that wasn't found may last in an orientation that fits less well. Two cells' levels are lined up by the mean electrostatic potential at their O atoms. There is no vibrational, surface or interface energy.", "known_errors": ["The checks against measurements give mean differences, for r²SCAN+rVV10 unless another method is named. Our marks were set beforehand. A value's is in brackets, and changes between compositions or stresses have to be within 50% of their size, with 80% going the right way.", "The polar phase's lattice constants, against measured ones of HfO2 with Ce, Y or Zr and of ZrO2: 0.6% off on 16 values (mark 1%). This met our marks.", "The HSE06 gap, against a film of Hf0.5Zr0.5O2: 6% too high on 1 value (mark 10%). This met our marks.", "The tetragonal phase's energy over the monoclinic's at 0 K, against the heats of that change in hot HfO2 and ZrO2: 28% too high on 2 values (mark 30%); the change is 98% off. This missed our marks.", "Whether the dopants with which one lab found a high remanent polarisation (Y, La, Sr, Ba, Nd, Sm and Er) favour polar over monoclinic HfO2, at 6.25%, more than those with a low one (Al, Ga, In, Mg, Co and Ni): 42 of 42 pairs go the right way. This met our marks. The order within either group wasn't tested.", "Which way HfO2's phases move with more Y, Sr, Ba, Mg or Ce, against experiment: 5 of 6 go the right way. This met our marks. The wrong one is Mg's.", "Other dopants weren't checked, nor the effects of vacancies or strain.", "VASP's r²SCAN+rVV10 differs by 6% on 23 energies (of 36 meV per formula unit on average).", "In undoped crystals, on 33 energies (of 47 meV per formula unit on average), the differences from the RPA are 6% for r²SCAN+rVV10, 33% for r²SCAN, 13% for PBEsol, 35% for LDA and 50% for HSE06.", "A doped cell's stress-free phases are searched twice, the second time harder. So a lower form may remain.", "Another quasi-random arrangement of the dopants changed 84 energies between phases by 24% on average, and 28 meV per formula unit at most."], "doubts": ["Some of these results are doubtful; see the notes after them."], "energy_over_the_polar_phase_meV_per_formula_unit": {"monoclinic (P2₁/c)": {"r²SCAN+rVV10": 21.1, "r²SCAN": 4.1, "PBEsol": 14.6, "LDA": 38.6, "HSE06": -10.9, "methods_agree_on_the_sign": "no"}, "antipolar orthorhombic (Pbca)": {"r²SCAN+rVV10": -5.4, "r²SCAN": 4.3, "PBEsol": -4.6, "LDA": -9.2, "HSE06": 7.3, "methods_agree_on_the_sign": "no"}, "tetragonal (P4₂/nmc)": {"r²SCAN+rVV10": 7.7, "r²SCAN": 7.1, "PBEsol": 10.7, "LDA": 8.9, "HSE06": 4.1, "methods_agree_on_the_sign": "yes"}, "best-oriented polar": {"r²SCAN+rVV10": 0.0, "r²SCAN": 0.0, "PBEsol": 0.0, "LDA": 0.0, "HSE06": 0.0, "methods_agree_on_the_sign": "too close to tell"}}, "lowest_of_these": {"r²SCAN+rVV10": "antipolar", "r²SCAN": "polar or best-oriented polar (within 2 meV)", "PBEsol": "antipolar", "LDA": "antipolar", "HSE06": "monoclinic"}, "changes": {"from": "ZrO2 with Ti on 12.5% of the cation sites, stress-free", "the monoclinic (P2₁/c) phase's energy over that of the polar phase in the film's named orientation, in meV per formula unit": {"r²SCAN+rVV10": 59.8, "r²SCAN": 56.0, "PBEsol": 72.6, "LDA": 84.8, "HSE06": 52.7, "methods_agree_on_the_sign": "yes"}, "the antipolar orthorhombic (Pbca) phase's energy over that of the polar phase in the film's named orientation, in meV per formula unit": {"r²SCAN+rVV10": 1.8, "r²SCAN": 3.9, "PBEsol": 1.2, "LDA": 0.5, "HSE06": 2.9, "methods_agree_on_the_sign": "too close to tell"}, "the tetragonal (P4₂/nmc) phase's energy over that of the polar phase in the film's named orientation, in meV per formula unit": {"r²SCAN+rVV10": 0.7, "r²SCAN": 1.2, "PBEsol": 0.6, "LDA": 1.0, "HSE06": 0.7, "methods_agree_on_the_sign": "too close to tell"}, "the polar phase's gap, in eV": {"r²SCAN+rVV10": 0.01, "r²SCAN": 0.01, "PBEsol": 0.02, "LDA": 0.01, "HSE06": 0.01, "methods_agree_on_the_sign": "too close to tell"}, "the polar phase's last filled and first empty levels, in eV": {"HSE06": [0.0, 0.01]}}, "phases": {"polar orthorhombic (Pca2₁)": {"search": "PET-MAD relaxed 17 starts, of which 17 kept this phase, and r²SCAN+rVV10 refined 1.", "r²SCAN+rVV10": {"a_b_c_A": [5.267, 5.008, 5.054], "angles_deg": [90.1, 89.9, 90.0], "volume_per_cation_site_A3": 33.33, "by_element": {"Ti": {"coordination": 5.8, "bond_A": 2.003, "bader_charge_e": 2.36}, "Zr": {"coordination": 6.7, "bond_A": 2.139, "bader_charge_e": 2.69}, "O": {"coordination": 3.3, "bond_A": 2.117, "bader_charge_e": -1.32}}, "mean_anion_shifts_from_fluorite_A": {"tetragonal_along_a": 0.374, "polar_along_c": 0.268, "antipolar_along_c": 0.274}, "mean_stress_in_the_plane_GPa": -0.4, "rms_shift_from_the_pure_phase_A": 0.09}, "r²SCAN": {"a_b_c_A": [5.303, 5.018, 5.07], "angles_deg": [90.2, 89.9, 90.0]}, "PBEsol": {"a_b_c_A": [5.247, 4.999, 5.041], "angles_deg": [90.1, 89.9, 90.0]}, "LDA": {"a_b_c_A": [5.19, 4.966, 4.996]}, "gap_eV": {"r²SCAN+rVV10": 3.35, "r²SCAN": 3.38, "PBEsol": 2.96, "LDA": 2.97, "HSE06": 4.61}}, "monoclinic (P2₁/c)": {"search": "PET-MAD relaxed 18 starts, of which 18 kept this phase, and r²SCAN+rVV10 refined 2.", "r²SCAN+rVV10": {"a_b_c_A": [5.057, 5.154, 5.391], "angles_deg": [84.9, 88.5, 90.8], "volume_per_cation_site_A3": 34.97, "by_element": {"Ti": {"coordination": 5.3, "bond_A": 1.965, "bader_charge_e": 2.36}, "Zr": {"coordination": 6.2, "bond_A": 2.123, "bader_charge_e": 2.69}, "O": {"coordination": 3.1, "bond_A": 2.101, "bader_charge_e": -1.32}}, "mean_stress_in_the_plane_GPa": 2.2}, "r²SCAN": {"a_b_c_A": [5.072, 5.168, 5.414], "angles_deg": [84.9, 88.7, 91.0]}, "PBEsol": {"a_b_c_A": [5.05, 5.144, 5.381], "angles_deg": [84.9, 88.3, 90.6]}, "LDA": {"a_b_c_A": [5.008, 5.107, 5.323], "angles_deg": [85.0, 88.4, 90.5]}, "gap_eV": {"r²SCAN+rVV10": 3.6, "r²SCAN": 3.56, "PBEsol": 3.17, "LDA": 3.22, "HSE06": 4.88}, "last_filled_and_first_empty_levels'_shifts_from_the_polar_phase_eV": {"HSE06": [-0.15, 0.11]}}, "antipolar orthorhombic (Pbca)": {"search": "PET-MAD relaxed 20 starts, of which 20 kept this phase, and r²SCAN+rVV10 refined 2.", "r²SCAN+rVV10": {"a_b_c_A": [5.239, 4.995, 5.053], "angles_deg": [90.3, 90.3, 90.5], "volume_per_cation_site_A3": 33.06, "by_element": {"Ti": {"coordination": 6.4, "bond_A": 2.045, "bader_charge_e": 2.36}, "Zr": {"coordination": 6.8, "bond_A": 2.147, "bader_charge_e": 2.69}, "O": {"coordination": 3.4, "bond_A": 2.129, "bader_charge_e": -1.32}}, "mean_stress_in_the_plane_GPa": 1.6}, "r²SCAN": {"a_b_c_A": [5.257, 5.01, 5.069], "angles_deg": [90.3, 90.5, 90.7]}, "PBEsol": {"a_b_c_A": [5.225, 4.986, 5.04], "angles_deg": [90.3, 90.2, 90.4]}, "LDA": {"a_b_c_A": [5.181, 4.949, 4.997], "angles_deg": [90.3, 90.1, 90.3]}, "gap_eV": {"r²SCAN+rVV10": 3.31, "r²SCAN": 3.28, "PBEsol": 2.92, "LDA": 2.96, "HSE06": 4.55}, "last_filled_and_first_empty_levels'_shifts_from_the_polar_phase_eV": {"HSE06": [-0.08, -0.14]}}, "tetragonal (P4₂/nmc)": {"search": "PET-MAD relaxed 19 starts, of which 19 kept this phase, and r²SCAN+rVV10 refined 4.", "r²SCAN+rVV10": {"a_b_c_A": [5.257, 5.046, 5.059], "angles_deg": [89.6, 90.0, 89.7], "volume_per_cation_site_A3": 33.54, "by_element": {"Ti": {"coordination": 4.7, "bond_A": 1.912, "bader_charge_e": 2.34}, "Zr": {"coordination": 6.4, "bond_A": 2.137, "bader_charge_e": 2.69}, "O": {"coordination": 3.0, "bond_A": 2.101, "bader_charge_e": -1.32}}, "mean_stress_in_the_plane_GPa": 0.3, "rms_shift_from_the_pure_phase_A": 0.22, "share_of_Hf_and_Zr_with_eight_bonds_of_those_that_vacancies_allow": 0.79}, "r²SCAN": {"a_b_c_A": [5.289, 5.054, 5.069], "angles_deg": [89.8, 90.1, 89.8]}, "PBEsol": {"a_b_c_A": [5.235, 5.038, 5.048], "angles_deg": [89.6, 90.0, 89.7]}, "LDA": {"a_b_c_A": [5.159, 5.004, 5.014], "angles_deg": [89.5, 90.1, 89.9]}, "gap_eV": {"r²SCAN+rVV10": 3.58, "r²SCAN": 3.63, "PBEsol": 3.16, "LDA": 3.08, "HSE06": 4.86}, "last_filled_and_first_empty_levels'_shifts_from_the_polar_phase_eV": {"HSE06": [-0.12, 0.13]}}, "best-oriented polar": {"search": "PET-MAD relaxed 21 starts, of which 19 kept this phase, and r²SCAN+rVV10 refined 2.", "r²SCAN+rVV10": {"a_b_c_A": [5.267, 5.008, 5.054], "angles_deg": [90.1, 89.9, 90.0], "volume_per_cation_site_A3": 33.33, "by_element": {"Ti": {"coordination": 5.8, "bond_A": 2.003, "bader_charge_e": 2.36}, "Zr": {"coordination": 6.7, "bond_A": 2.139, "bader_charge_e": 2.69}, "O": {"coordination": 3.3, "bond_A": 2.117, "bader_charge_e": -1.32}}, "mean_stress_in_the_plane_GPa": -0.4}, "r²SCAN": {"a_b_c_A": [5.303, 5.018, 5.07], "angles_deg": [90.2, 89.9, 90.0]}, "PBEsol": {"a_b_c_A": [5.247, 4.999, 5.041], "angles_deg": [90.1, 89.9, 90.0]}, "LDA": {"a_b_c_A": [5.19, 4.966, 4.996]}, "gap_eV": {"r²SCAN+rVV10": 3.35, "r²SCAN": 3.38, "PBEsol": 2.96, "LDA": 2.97, "HSE06": 4.61}, "last_filled_and_first_empty_levels'_shifts_from_the_polar_phase_eV": {"HSE06": [0.0, 0.0]}}, "non-polar orthorhombic (Pbcn)": {"not_found": "It wasn't found without stress, so it wasn't tried as a film."}}, "r²SCAN+rVV10_structure_of_the_polar_phase": {"cell_A": [[10.533, -0.017, -0.003], [0.013, 10.017, -0.003], [0.013, -0.017, 10.108]], "fractional_positions": {"Ti": "0.0223 0.0032 0.0036; 0.2278 0.5066 0.2534; 0.5256 0.5014 0.5089; 0.4818 0.7418 0.7425", "Zr": "0.0163 0.0090 0.4987; 0.9851 0.2391 0.2457; 0.9845 0.2394 0.7523; 0.0178 0.5103 0.0031; 0.0126 0.5069 0.4985; 0.9861 0.7433 0.2511; 0.9865 0.7429 0.7495; 0.2368 0.0110 0.2490; 0.2354 0.0039 0.7533; 0.2629 0.2455 0.0019; 0.2636 0.2464 0.5022; 0.2359 0.5096 0.7465; 0.2693 0.7399 0.9960; 0.2653 0.7369 0.4946; 0.5107 0.0064 0.0027; 0.5127 0.0070 0.4990; 0.4868 0.2506 0.2533; 0.4836 0.2411 0.7510; 0.5158 0.5145 0.9923; 0.4817 0.7369 0.2485; 0.7340 0.0091 0.2471; 0.7340 0.0074 0.7534; 0.7649 0.2416 0.9982; 0.7656 0.2401 0.5008; 0.7328 0.5081 0.2508; 0.7359 0.5126 0.7492; 0.7651 0.7462 0.0016; 0.7611 0.7414 0.5013", "O": "0.1366 0.1450 0.1269; 0.1152 0.1458 0.3766; 0.1370 0.1433 0.6285; 0.1078 0.1369 0.8821; 0.0686 0.4113 0.1821; 0.1845 0.4124 0.4229; 0.0681 0.4070 0.6753; 0.1826 0.4102 0.9248; 0.1433 0.6397 0.1306; 0.1090 0.6412 0.3759; 0.1356 0.6435 0.6250; 0.1162 0.6473 0.8771; 0.0664 0.9121 0.1715; 0.1816 0.9066 0.4226; 0.0699 0.9080 0.6768; 0.1806 0.9119 0.9344; 0.3862 0.1183 0.1287; 0.3649 0.1142 0.3785; 0.3851 0.1025 0.6286; 0.3605 0.1096 0.8786; 0.3130 0.3575 0.1872; 0.4377 0.3557 0.4391; 0.3166 0.3398 0.6814; 0.4319 0.3436 0.9295; 0.3890 0.6120 0.1143; 0.3477 0.6092 0.3566; 0.3960 0.6059 0.6123; 0.3687 0.6083 0.8637; 0.3219 0.8500 0.1677; 0.4283 0.8426 0.4237; 0.3198 0.8323 0.6814; 0.4340 0.8422 0.9143; 0.6354 0.1463 0.1268; 0.6136 0.1462 0.3770; 0.6334 0.1377 0.6273; 0.6098 0.1431 0.8773; 0.5672 0.4119 0.1750; 0.6814 0.4102 0.4330; 0.5674 0.4091 0.6732; 0.6836 0.4128 0.9258; 0.6372 0.6458 0.1246; 0.6037 0.6347 0.3798; 0.6345 0.6405 0.6244; 0.6116 0.6535 0.8680; 0.5656 0.9094 0.1798; 0.6806 0.9091 0.4295; 0.5632 0.8933 0.6800; 0.6841 0.9149 0.9358; 0.8908 0.1013 0.1164; 0.8652 0.1052 0.3719; 0.8850 0.1050 0.6236; 0.8597 0.1118 0.8708; 0.8167 0.3390 0.1801; 0.9316 0.3394 0.4274; 0.8166 0.3412 0.6791; 0.9333 0.3447 0.9302; 0.8871 0.6078 0.1268; 0.8600 0.6077 0.3763; 0.8859 0.6072 0.6262; 0.8662 0.6144 0.8770; 0.8157 0.8392 0.1838; 0.9323 0.8409 0.4313; 0.8166 0.8398 0.6832; 0.9373 0.8571 0.9341"}}, "notes_on_the_results": {"doubts": ["The cell that is listed as the monoclinic phase is strongly distorted, and lies 30% of the way to the polar phase."]}, "run_times": ["one phase's search with PET-MAD, and its r²SCAN+rVV10 relaxations in our DFT code, 5 runs (96 atoms): 193 to 530 s each on 4 vCPUs (AMD EPYC).", "one phase's search with PET-MAD, and its r²SCAN+rVV10 relaxations in our DFT code, 5 runs (96 atoms): 140 to 430 s each on 8 vCPUs (AMD EPYC, Intel Xeon).", "tighter r²SCAN+rVV10 relaxations of the phases in our DFT code, 6 runs (96 atoms): 39 to 64 s each on 8 vCPUs (AMD EPYC, AMD EPYC 9755).", "one phase's r²SCAN+rVV10 relaxations in our DFT code as a clamped film, with starts and steps from PET-MAD, 5 runs (96 atoms): 215 to 471 s each on 8 vCPUs (AMD EPYC, AMD EPYC 9755, Intel Xeon).", "r²SCAN+rVV10 single points in our DFT code, with a search for lower electronic states and Bader charges (96 atoms): 1,897 s on 8 vCPUs (AMD EPYC 9755).", "the phases, bands and saddle relaxed again in r²SCAN, in our DFT code, with steps from PET-MAD (96 atoms): 1,893 s on 8 vCPUs (AMD EPYC 9755).", "tighter r²SCAN relaxations of the phases in our DFT code (96 atoms): 208 s on 8 vCPUs (AMD EPYC 9755).", "r²SCAN single points in our DFT code, with a search for lower electronic states (96 atoms): 655 s on 8 vCPUs (AMD EPYC 9755).", "the phases, bands and saddle relaxed again in PBEsol, in our DFT code, with steps from PET-MAD (96 atoms): 1,153 s on 8 vCPUs (AMD EPYC 9755).", "tighter PBEsol relaxations of the phases in our DFT code (96 atoms): 210 s on 8 vCPUs (AMD EPYC 9755).", "PBEsol single points in our DFT code, with a search for lower electronic states (96 atoms): 207 s on 8 vCPUs (AMD EPYC 9755).", "the phases, bands and saddle relaxed again in LDA, in our DFT code, with steps from PET-MAD (96 atoms): 1,450 s on 8 vCPUs (AMD EPYC 9755).", "tighter LDA relaxations of the phases in our DFT code (96 atoms): 161 s on 8 vCPUs (AMD EPYC 9755).", "LDA single points in our DFT code, with a search for lower electronic states (96 atoms): 146 s on 8 vCPUs (AMD EPYC 9755).", "HSE06 single points in our DFT code, with a search for lower electronic states (96 atoms): 59 s on one H100."]}